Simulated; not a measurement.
{"formula": "CaAuGaAl", "space_group": "Amm2", "property": "orbital make-up of the electronic states", "method": {"name": "r²SCAN, with Löwdin's projections of the states", "program": "our DFT code", "known_error": "In our tests on 61 crystals, our DFT code and VASP agreed within 0.05 eV on a centre and 1 point on a share nine times in ten, but another choice of orbitals often changes a share by 10 to 60% of itself, and typically moves a centre by 0.1 eV, or by 0.3 for an early metal's d and 0.7 for a metal's p."}, "notes": ["Our DFT code projects the states on free atoms' orbitals, made orthogonal by Löwdin's method, and our own script averages over energy, so counts and shares are approximate.", "A shell's centre is the mean energy of the middle 80% of its filled states, over all its element's atoms, and its marks are the means around their 10% and 90% points. Its count includes its share of the bonds, so a formally empty shell has one too.", "Energies are from the Fermi level, and states are counted down to −12 eV, or −17 for Ga 4s, Ga 4p and Al 3p. A shell may have gaps between its marks, so its centre is a mean and needn't be a level. Weight in a distant band can pull a mark far out, and the centre too.", "Densities of states are of both spins, and are converged to about 5%, except beside narrow peaks and in dips. Those at the Fermi level are averaged over about 0.1 eV, so beside a steep edge they take in its tail.", "The rest of the states lies in shells that aren't named, such as most elements' outer s, or in no orbital, as between the atoms. Most metals' empty p shells aren't projected on, so their neighbours' counts and shares take in part of that weight.", "The empty d shell of Ca is projected on for the shares, and not for the counts.", "The d shell of Ca is wide enough to take in part of the neighbours' states, so its weight at the Fermi level can be too high.", "These states are calculated without spin–orbit coupling, which would split Au 5d."], "values": {"filled_shells": {"Au 5d": {"electrons_per_atom": 9.6, "centre_eV": -5.46, "lower_mark_eV": -6.4, "upper_mark_eV": -4.2}, "Ga 4s": {"electrons_per_atom": 1.3, "centre_eV": -6.35, "lower_mark_eV": -9.1, "upper_mark_eV": -2.0}, "Ga 4p": {"electrons_per_atom": 2.6, "centre_eV": -2.84, "lower_mark_eV": -6.9, "upper_mark_eV": -0.5}, "Al 3p": {"electrons_per_atom": 2.5, "centre_eV": -3.07, "lower_mark_eV": -7.1, "upper_mark_eV": -0.6}}, "states_at_the_fermi_level_per_eV_per_atom": 0.26, "mean_states_per_eV_per_atom_in_ranges_from_the_fermi_level": {"−1.5 to 0 eV": 0.44, "−0.3 to 0 eV": 0.32, "0 to 0.3 eV": 0.24, "0 to 1.5 eV": 0.28}, "shares_at_the_fermi_level_percent": {"Ca 3d": 27, "Ga 4p": 27, "Al 3p": 24, "Au 5d": 5, "Ga 4s": 3, "the rest": 14}, "states_at_the_fermi_level_per_eV_per_atom_of_its_element": {"Ca 3d": 0.29, "Au 5d": 0.052, "Ga 4s": 0.028, "Ga 4p": 0.28, "Al 3p": 0.26}}, "structure": {"cell": {"a": 6.902, "b": 4.423, "c": 10.334}, "sites": [["Ca", "2a", 0, 0, 0], ["Ca", "2b", 0.5, 0, 0.159], ["Au", "2a", 0, 0, 0.2843], ["Au", "2b", 0.5, 0, 0.8672], ["Ga", "4c", 0.306, 0, 0.4541], ["Al", "4c", 0.1942, 0, 0.7178]], "relaxed_in": "r²SCAN", "starting_structure": "a calculated one from the Open Quantum Materials Database"}, "ground_state": {"method": "r²SCAN", "program": "our DFT code", "energy_above_hull_meV_per_atom": 53, "magnetic_order": "none"}, "notes_on_the_results": {"notes": ["Within 1.5 eV of the Fermi level the density of states, per eV and atom and averaged over about 0.1 eV, is highest (0.55) at −1.25 eV. It stays above half of that from −1.83 to −0.03 eV, which reaches beyond those 1.5 eV. Within 1.5 eV of the Fermi level it is lowest (0.17) at +0.75 eV."]}, "run_times": {"this_property": ["Our DFT code, r²SCAN single point with density of states, 2 runs (8 atoms, 405 k-points, 2,560-point k-mesh for the density of states): 25 to 79 s each on 16 vCPUs.", "Of these, the runs added for the analysis of the shells (methods run: r²SCAN) used 21 vCPU-minutes.", "Of these, the runs added for the analysis of the Fermi level (methods run: r²SCAN) used 6.7 vCPU-minutes.", "A calculation may also rest on runs that weren't added for it."]}}